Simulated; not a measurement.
{"material": "YGe on 3C-SiC(001)", "family": "contacts to silicon carbide", "design": {"semiconductor": "3C-SiC", "face": "(001)", "contact": "YGe"}, "name": "YGe on 3C-SiC(001)", "semiconductor": "3C-SiC", "semiconductor_face": "(001)", "contact": "YGe", "contact_structure": "CrB type", "contact_space_group": "Cmcm", "spin": "none, so any magnetic order is left out", "terminating_element": null, "segregated_element": null, "method": "Periodic cells of alternating semiconductor and contact, each with two interfaces and its own orientation of the contact, which takes the strain. The learned potential PET-MAD chose each cell's endings and arrangement. Our DFT code then relaxed all but the semiconductor's middle in r²SCAN (PAW, 480 eV). A barrier joins r²SCAN's Fermi level to the bulk's HSE06 band edges through the electrostatic potential in that middle, with spin–orbit coupling in the valence edge. It and the interface energy are means of the cell's two interfaces. The interface energy is against the bulk semiconductor and the strained contact, whose strain energy is the learned potential's, at the chemical potentials given, which are in the middle of any range that is left free, and against the pure element for any added atoms. That with no reservoir has each cell at the potentials that favour it least, of those that the two crystals allow. A relaxation has settled once its forces are under 0.12 eV/Å and the next step promises under 0.03 eV, or once they are under 0.35 eV/Å and two steps have gained under 0.03 eV.", "check_against_measurements": {"summary": "This method failed its comparison with measurements on such contacts. Against 8 published barriers of cleanly laid or reacted contacts on bare 6H-SiC, it was 0.39 eV off (root mean square), and 0.18 eV too high on average. Seven more, on oxygen-covered 3C-SiC, were 0.71 eV too low. Over all 15, the difference between two contacts was 0.51 eV off, which is worse than the 0.41 eV of predicting none, and had the right sign in only 12 of 23 pairs that differ by 0.2 eV or more. Most compounds, and interface energies, are unchecked. The calculated gaps are 0.11 to 0.14 eV under the measured ones in Hara's thesis (Kyoto University). So these values are this method's, and aren't known to be a real contact's.", "properties": {}}, "notes": ["with one cell, the barrier is that of the arrangement found, and another search could give a different one", "every interface is clean and at 0 K; the search lets the outer 3 to 4 Å of each crystal mix, which for a reactive metal can take up most or all of the contact, as that may be only 11 Å thick", "the search is short and can miss the lowest arrangement, and the barriers have no image lowering or band bending", "the k-mesh is shifted to leave out the zone's centre, so states at a band's very edge aren't sampled; a negative barrier means that the Fermi level lies in the band, and its size is rough", "VASP supplied the band edges' small steps from the k-mesh to the true extrema, and the spin–orbit shift"], "electron_barrier_eV": 0.5, "hole_barrier_eV": 1.72, "hse06_band_gap_eV": 2.22, "interface_energy_J_per_m2": 1.44, "interface_energy_with_no_reservoir_J_per_m2": 2.3, "values_are": "means over the cells", "cells_without_a_result": 0, "barrier_standard_error_eV": 0.27, "barrier_standard_error_is": "from the 0.27 eV by which such a contact's cells usually scatter", "chemical_potentials_against_the_elements_eV": {"Si": -0.36, "C": -0.36, "Y": -1.0, "Ge": -1.0}, "cells": [{"contact_face": "(021)", "contact_strains_percent": [1.6, -2.0], "area_angstrom2": 56.9, "formula": "C54Ge16Si60Y20", "electron_barrier_eV": 0.5, "hole_barrier_eV": 1.72, "interface_energy_J_per_m2": 1.44, "k_mesh": [4, 4, 1], "largest_force_eV_per_angstrom": 0.08, "relaxation_settled": true, "thickest_mixed_layer_angstrom": 0.0, "contact_atoms": 36, "contact_atoms_over_3.6_angstrom_from_the_semiconductors": 28, "structure_from_the_learned_potential": {"lattice_angstrom": [[3.079, 6.157, 0.0], [-6.157, 6.157, 0.0], [1.159, 1.137, 36.867]], "species": ["Y", "Y", "Ge", "Ge", "Ge", "Ge", "Y", "Y", "Y", "Y", "Si", "Si", "Si", "Si", "Si", "Si", "C", "C", "C", "C", "C", "C", "Si", "Si", "Si", "Si", "Si", "Si", "C", "C", "C", "C", "C", "C", "Si", "Si", "Si", "Si", "Si", "Si", "C", "C", "C", "C", "C", "C", "Si", "Si", "Si", "Si", "Si", "Si", "C", "C", "C", "C", "C", "C", "Si", "Si", "Si", "Si", "Si", "Si", "C", "C", "C", "C", "C", "C", "Si", "Si", "Si", "Si", "Si", "Si", "C", "C", "C", "C", "C", "C", "Si", "Si", "Si", "Si", "Si", "Si", "C", "C", "C", "C", "C", "C", "Si", "Si", "Si", "Si", "Si", "Si", "C", "C", "C", "C", "C", "C", "Si", "Si", "Si", "Si", "Si", "Si", "C", "C", "C", "C", "C", "C", "Si", "Si", "Si", "Si", "Si", "Si", "Y", "Y", "Y", "Y", "Ge", "Ge", "Ge", "Ge", "Y", "Y", "Y", "Y", "Ge", "Ge", "Ge", "Ge", "Y", "Y", "Y", "Y", "Ge", "Ge", "Ge", "Ge", "Y", "Y"], "cartesian_positions_angstrom": [[-1.733, 10.634, -15.691], [1.346, 7.555, -15.692], [1.707, 4.85, -14.494], [-1.371, 7.929, -14.494], [-0.069, 3.046, -13.865], [-3.148, 6.125, -13.865], [-2.762, 3.422, -12.598], [-5.841, 6.501, -12.598], [-0.266, 5.957, -12.467], [-3.344, 9.036, -12.467], [-1.412, 1.503, -10.407], [-4.49, 4.582, -10.407], [-1.647, 7.744, -10.382], [1.432, 4.665, -10.382], [-1.566, 4.619, -10.303], [-4.644, 7.697, -10.303], [-1.533, 3.05, -9.271], [-4.611, 6.129, -9.271], [-1.544, 6.193, -9.27], [1.534, 3.114, -9.27], [1.536, 6.165, -9.246], [-1.542, 9.244, -9.246], [-3.073, 12.303, -8.171], [0.006, 9.225, -8.171], [-0.002, 3.084, -8.173], [-3.08, 6.163, -8.173], [-3.083, 9.255, -8.17], [-0.005, 6.176, -8.169], [-3.072, 4.618, -7.09], [0.007, 1.539, -7.09], [-3.085, 7.705, -7.09], [-0.007, 4.626, -7.089], [-3.08, 10.779, -7.075], [-0.002, 7.7, -7.075], [-1.535, 1.54, -5.991], [-4.614, 4.619, -5.991], [1.536, 4.621, -5.99], [-4.618, 7.699, -5.99], [-1.54, 4.62, -5.99], [-1.543, 7.7, -5.99], [-1.538, 3.08, -4.902], [-1.541, 6.16, -4.901], [-1.54, 9.238, -4.901], [-4.617, 6.158, -4.902], [1.537, 3.081, -4.901], [1.539, 6.159, -4.901], [3.079, 6.157, -3.81], [0.0, 3.079, -3.81], [0.0, 6.157, -3.81], [0.0, 9.236, -3.81], [-3.079, 6.157, -3.81], [-3.079, 9.236, -3.81], [0.0, 1.539, -2.721], [0.0, 4.618, -2.721], [0.0, 7.696, -2.721], [-3.079, 4.618, -2.721], [-3.079, 7.696, -2.721], [-3.079, 10.775, -2.721], [-1.539, 10.775, -1.633], [-4.618, 7.696, -1.633], [1.539, 4.618, -1.633], [1.539, 7.696, -1.633], [-1.539, 4.618, -1.633], [-1.539, 7.696, -1.633], [-4.618, 6.157, -0.544], [1.539, 3.079, -0.544], [1.539, 6.157, -0.544], [-1.539, 3.079, -0.544], [-1.539, 6.157, -0.544], [-1.539, 9.236, -0.544], [0.0, 9.236, 0.544], [-3.079, 6.157, 0.544], [-3.079, 9.236, 0.544], [3.079, 6.157, 0.544], [0.0, 3.079, 0.544], [0.0, 6.157, 0.544], [-3.079, 4.618, 1.633], [-3.079, 7.696, 1.633], [-3.079, 10.775, 1.633], [0.0, 1.539, 1.633], [0.0, 4.618, 1.633], [0.0, 7.696, 1.633], [1.539, 7.696, 2.721], [-1.539, 4.618, 2.721], [-1.539, 7.696, 2.721], [-1.539, 10.775, 2.721], [-4.618, 7.696, 2.721], [1.539, 4.618, 2.721], [-1.539, 3.079, 3.81], [-1.539, 6.157, 3.81], [-1.539, 9.236, 3.81], [-4.618, 6.157, 3.81], [1.539, 3.079, 3.81], [1.539, 6.157, 3.81], [3.076, 6.154, 4.899], [-0.001, 3.081, 4.902], [0.002, 6.149, 4.901], [0.003, 9.236, 4.898], [-3.078, 6.145, 4.896], [-3.08, 9.245, 4.896], [-3.082, 7.695, 5.96], [0.009, 7.693, 5.984], [-0.007, 1.537, 5.988], [-3.082, 10.783, 6.008], [-3.074, 4.607, 6.006], [0.0, 4.615, 6.012], [-1.549, 7.69, 7.034], [-4.609, 7.694, 7.046], [1.539, 7.693, 7.085], [-4.615, 4.619, 7.098], [1.539, 4.62, 7.108], [-1.538, 4.606, 7.109], [-1.557, 9.218, 8.134], [-1.549, 6.161, 8.145], [-4.598, 6.169, 8.155], [-4.612, 9.228, 8.158], [1.524, 6.158, 8.215], [-1.522, 3.065, 8.219], [-0.034, 8.968, 9.201], [0.031, 0.262, 9.215], [-3.082, 8.994, 9.248], [-3.059, 6.391, 9.275], [-0.06, 6.409, 9.275], [0.054, 2.815, 9.307], [1.757, 4.827, 11.234], [-1.871, 4.337, 11.343], [-1.332, 7.989, 11.481], [-4.961, 7.325, 11.601], [-1.512, 1.612, 12.736], [-4.558, 4.664, 12.791], [-0.211, 5.946, 13.358], [-3.312, 9.075, 13.418], [0.14, 3.258, 14.582], [-2.918, 6.332, 14.595], [-0.416, 8.838, 14.769], [2.651, 5.762, 14.727], [-0.033, 6.145, 16.01], [-3.115, 9.233, 16.032], [-1.852, 4.332, 16.547], [-4.934, 7.411, 16.54], [-1.454, 1.65, 17.81], [-4.533, 4.732, 17.818], [-2.046, 7.213, 17.95], [1.028, 4.138, 17.952], [-1.65, 4.536, 19.224], [-4.729, 7.616, 19.217], [-0.388, 8.877, 19.746], [2.69, 5.799, 19.746], [-0.0, 6.182, 21.019], [-3.079, 9.26, 21.018]]}, "structure_relaxed_in_r2scan": {"lattice_angstrom": [[3.079, 6.157, 0.0], [-6.157, 6.157, 0.0], [1.163, 1.159, 36.923]], "species": ["Y", "Y", "Ge", "Ge", "Ge", "Ge", "Y", "Y", "Y", "Y", "Si", "Si", "Si", "Si", "Si", "Si", "C", "C", "C", "C", "C", "C", "Si", "Si", "Si", "Si", "Si", "Si", "C", "C", "C", "C", "C", "C", "Si", "Si", "Si", "Si", "Si", "Si", "C", "C", "C", "C", "C", "C", "Si", "Si", "Si", "Si", "Si", "Si", "C", "C", "C", "C", "C", "C", "Si", "Si", "Si", "Si", "Si", "Si", "C", "C", "C", "C", "C", "C", "Si", "Si", "Si", "Si", "Si", "Si", "C", "C", "C", "C", "C", "C", "Si", "Si", "Si", "Si", "Si", "Si", "C", "C", "C", "C", "C", "C", "Si", "Si", "Si", "Si", "Si", "Si", "C", "C", "C", "C", "C", "C", "Si", "Si", "Si", "Si", "Si", "Si", "C", "C", "C", "C", "C", "C", "Si", "Si", "Si", "Si", "Si", "Si", "Y", "Y", "Y", "Y", "Ge", "Ge", "Ge", "Ge", "Y", "Y", "Y", "Y", "Ge", "Ge", "Ge", "Ge", "Y", "Y", "Y", "Y", "Ge", "Ge", "Ge", "Ge", "Y", "Y"], "cartesian_positions_angstrom": [[-1.747, 10.614, -15.741], [1.333, 7.534, -15.745], [1.71, 4.836, -14.521], [-1.374, 7.907, -14.531], [-0.077, 3.05, -13.863], [-3.154, 6.125, -13.857], [-2.766, 3.418, -12.581], [-5.847, 6.496, -12.586], [-0.276, 5.928, -12.479], [-3.351, 9.006, -12.488], [-1.446, 1.496, -10.399], [-4.528, 4.574, -10.398], [-1.637, 7.751, -10.376], [1.45, 4.669, -10.375], [-1.55, 4.621, -10.312], [-4.623, 7.701, -10.313], [-1.537, 3.054, -9.265], [-4.614, 6.133, -9.266], [-1.539, 6.185, -9.259], [1.539, 3.106, -9.256], [1.539, 6.166, -9.227], [-1.54, 9.245, -9.225], [-3.073, 12.305, -8.168], [0.005, 9.226, -8.168], [-0.001, 3.082, -8.171], [-3.08, 6.16, -8.171], [-3.082, 9.252, -8.161], [-0.003, 6.174, -8.163], [-3.07, 4.618, -7.081], [0.009, 1.54, -7.08], [-3.085, 7.7, -7.079], [-0.006, 4.622, -7.079], [-3.079, 10.78, -7.065], [-0.0, 7.7, -7.065], [-1.535, 1.541, -5.989], [-4.614, 4.619, -5.989], [1.536, 4.62, -5.987], [-4.617, 7.698, -5.986], [-1.538, 4.62, -5.987], [-1.543, 7.698, -5.988], [-1.538, 3.08, -4.897], [-1.54, 6.158, -4.897], [-1.539, 9.237, -4.898], [-4.616, 6.158, -4.897], [1.538, 3.08, -4.897], [1.539, 6.159, -4.897], [3.079, 6.157, -3.81], [0.0, 3.079, -3.81], [0.0, 6.157, -3.81], [0.0, 9.236, -3.81], [-3.079, 6.157, -3.81], [-3.079, 9.236, -3.81], [0.0, 1.539, -2.721], [0.0, 4.618, -2.721], [0.0, 7.696, -2.721], [-3.079, 4.618, -2.721], [-3.079, 7.696, -2.721], [-3.079, 10.775, -2.721], [-1.539, 10.775, -1.633], [-4.618, 7.696, -1.633], [1.539, 4.618, -1.633], [1.539, 7.696, -1.633], [-1.539, 4.618, -1.633], [-1.539, 7.696, -1.633], [-4.618, 6.157, -0.544], [1.539, 3.079, -0.544], [1.539, 6.157, -0.544], [-1.539, 3.079, -0.544], [-1.539, 6.157, -0.544], [-1.539, 9.236, -0.544], [0.0, 9.236, 0.544], [-3.079, 6.157, 0.544], [-3.079, 9.236, 0.544], [3.079, 6.157, 0.544], [0.0, 3.079, 0.544], [0.0, 6.157, 0.544], [-3.079, 4.618, 1.633], [-3.079, 7.696, 1.633], [-3.079, 10.775, 1.633], [0.0, 1.539, 1.633], [0.0, 4.618, 1.633], [0.0, 7.696, 1.633], [1.539, 7.696, 2.721], [-1.539, 4.618, 2.721], [-1.539, 7.696, 2.721], [-1.539, 10.775, 2.721], [-4.618, 7.696, 2.721], [1.539, 4.618, 2.721], [-1.539, 3.079, 3.81], [-1.539, 6.157, 3.81], [-1.539, 9.236, 3.81], [-4.618, 6.157, 3.81], [1.539, 3.079, 3.81], [1.539, 6.157, 3.81], [3.077, 6.15, 4.897], [-0.001, 3.081, 4.9], [0.001, 6.152, 4.9], [0.001, 9.239, 4.897], [-3.079, 6.145, 4.898], [-3.08, 9.245, 4.897], [-3.081, 7.696, 5.956], [0.004, 7.699, 5.974], [-0.003, 1.532, 5.975], [-3.081, 10.783, 6.005], [-3.078, 4.606, 6.005], [0.001, 4.616, 6.002], [-1.55, 7.696, 7.033], [-4.61, 7.691, 7.04], [1.54, 7.693, 7.062], [-4.619, 4.617, 7.105], [1.535, 4.62, 7.104], [-1.535, 4.607, 7.102], [-1.559, 9.212, 8.143], [-1.544, 6.167, 8.123], [-4.598, 6.175, 8.156], [-4.621, 9.22, 8.137], [1.52, 6.17, 8.196], [-1.518, 3.055, 8.192], [-0.022, 9.015, 9.211], [0.021, 0.234, 9.221], [-3.111, 9.021, 9.264], [-3.042, 6.345, 9.277], [-0.067, 6.405, 9.266], [0.055, 2.83, 9.29], [1.776, 4.858, 11.286], [-1.879, 4.324, 11.392], [-1.306, 7.98, 11.456], [-4.965, 7.358, 11.565], [-1.505, 1.598, 12.709], [-4.557, 4.675, 12.782], [-0.214, 5.965, 13.406], [-3.306, 9.072, 13.426], [0.155, 3.273, 14.633], [-2.91, 6.35, 14.628], [-0.417, 8.841, 14.772], [2.665, 5.765, 14.744], [-0.02, 6.163, 16.044], [-3.106, 9.247, 16.062], [-1.851, 4.34, 16.556], [-4.929, 7.418, 16.559], [-1.438, 1.672, 17.832], [-4.521, 4.754, 17.842], [-2.056, 7.207, 17.958], [1.021, 4.13, 17.964], [-1.643, 4.546, 19.251], [-4.724, 7.624, 19.244], [-0.403, 8.862, 19.725], [2.678, 5.788, 19.73], [0.001, 6.197, 21.041], [-3.08, 9.276, 21.041]]}}], "notes_on_the_results": {"notes": ["the search could add or remove atoms at the chemical potentials given, as if from a reservoir, and the interface energy includes what that gained; had the two crystals been their only source, with pure elements left over, the same cells would give 2.30 J/m², or less if those elements reacted in turn"]}, "run_times": ["structure search with the learned potential PET-MAD (150 atoms): 712 s on 16 vCPUs (AMD EPYC).", "r²SCAN relaxation in our DFT code (150 atoms): 76 s on 16 vCPUs (AMD EPYC).", "r²SCAN single point in our DFT code (150 atoms): 474 s on 16 vCPUs (Intel Xeon)."]}